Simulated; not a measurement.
{"subject": "Diffusion of one Al adatom at an A step (with a square microfacet), with Sb in every second site of its edge, of Al(111)", "series": ["Al adatoms at an A step (with a square microfacet) of Al(111), with a solute in its edge, in which the solute changes"], "substrate": "The cell has Al₇₈Sb₂ and one adatom, in 11.28 × 11.63 Å at 90°, and is 24.7 Å high. It was cut from the fcc crystal (a = 3.990 Å in r²SCAN+rVV10), with close-packed rows along x, and its lowest 40 atoms are held. The slab is the vicinal (3 2 2) face, whose straight steps have no kinks and lie only four or five rows apart. The added element's arrangement is a chosen model, and wasn't compared with others, such as mixed, clustered or misfitted ones. The clean slab was relaxed in each semilocal method, also from one random shake, which found nothing lower by over 0.02 eV. No other reconstruction was tried, whatever the real face does.", "method": {"r²SCAN+rVV10": "Plane-wave PAW in the DFT code, with a cutoff of 450 eV (the middle of a smooth one), 3 × 3 k-points centred on Γ, Gaussian smearing of 0.15 eV extrapolated to zero, and a dipole correction. Sites and saddles were run without spin, unless a test of each found a lower magnetic state. Each site and saddle is converged to 0.03 eV/Å on DFT's own forces, and each saddle's DFT curvature along its path is negative or nearly zero, unless a doubt says otherwise. Forces had an SCF tolerance of 1e-6 eV an atom, which is looser than the default. Each energy had the default, and the program's search for lower electronic states.", "PBEsol": "Converged in the same way at its own lattice constant (+0.6%), with a cutoff of 420 eV. Its points began at r²SCAN+rVV10's, and it had no search of its own for other sites or paths.", "RPBE": "Converged in the same way at its own lattice constant (+1.9%), with a cutoff of 420 eV. Its points began at r²SCAN+rVV10's, and it had no search of its own for other sites or paths.", "search": "The learned potential PET-MAD-S v1.6.0 and then PET-OMAD-S v1.0.0, corrected to this case's 65 r²SCAN+rVV10 points, proposed the structures. From 22 unlike places it found 9 sites and traced 13 paths between sites, and 6 exchanges with one surface atom, of which DFT followed the lowest if it came within about 0.6 eV of the hops. Every energy here is DFT's, but which sites a saddle joins, and the stability of each point in other directions, rest on that corrected potential.", "left_out": "The energies have no zero-point or thermal part, and no spin–orbit coupling. The cell is neutral, and the surface has no defects but those named."}, "known_errors": ["Against 5 measured barriers along steps, r²SCAN+rVV10's median error is 35% (0.27 eV), and against 10 measured Ehrlich–Schwoebel barriers it is 0.15 eV (120% of their mean size), with 0.68 eV the worst. PBEsol's are 39% and 136%, and RPBE's 30% and 98%. Always guessing the median measured value would err by 18% and 0.05 eV (44%), so both miss our marks. It was noticed afterwards that one measured descent probably counts from a trap at the step's brink. Counted so, r²SCAN+rVV10's median error falls to 0.10 eV (85%), which still misses. Real steps have kinks, at which descent can be easier. On flat faces, mostly of metals, r²SCAN+rVV10's barriers have a median error of 26% against 87 measurements, which misses our mark of 20%.", "Against 26 measured adsorption energies of metal atoms, nearly all on metals, r²SCAN+rVV10's median error is 26% (0.53 eV; always guessing the measured median gives 15%), and it binds too strongly in 21. That misses our mark of 10%.", "A harder search from other starts, begun on another potential, was made for 7 random cases of this sort (1 slower one had not ended, and may do worse). It changed none of 27 barriers by over 0.03 eV, and 1 more had a value in only one of the searches. Rearranged structures are only met by chance, and it met one over 0.1 eV below the usual search's lowest in none of those cases.", "In 4 random cases at steps, one more layer with a finer k-mesh and more vacuum changed barriers by a mean of 0.02 eV (4% of their mean size) and at most 0.05 eV, and adsorption energies by a mean of 0.01 eV (1% or less of their mean size) and at most 0.01 eV. It changed one case's Ehrlich–Schwoebel barriers by more, from +0.09 to -0.06 eV by a hop, and from -0.07 to -0.16 by exchange. Wider terraces weren't tried. "], "meanings": "An adsorption energy is from the clean slab and the free atom, and is negative where the atom binds. The terrace's hop runs along the step, between the first and second rows behind the edge's own. A barrier for descending counts from the lowest site at the brink, or from the terrace's if the brink has none. An Ehrlich–Schwoebel barrier is the descent's saddle less that of the terrace's hop. In an exchange the adatom takes the place of an atom of the edge, and pushes it out to the step's foot. Exchange on the terrace and along the foot isn't covered, though on some (100) faces it is the terrace's easier move.", "doubts": ["Some of these results are doubtful; see the notes after them."], "energies_eV": {"barrier for hopping on the terrace": {"r²SCAN+rVV10": 0.051, "PBEsol": 0.054, "RPBE": 0.056}, "barrier for hopping along the step's foot": {"r²SCAN+rVV10": 0.265, "PBEsol": 0.24, "RPBE": 0.204}, "barrier for descending by a hop": {"r²SCAN+rVV10": 0.452, "PBEsol": 0.481, "RPBE": 0.393}, "Ehrlich–Schwoebel barrier, by a hop": {"r²SCAN+rVV10": 0.59, "PBEsol": 0.582, "RPBE": 0.508}, "barrier for descending by exchange": {"r²SCAN+rVV10": 0.022, "PBEsol": 0.039, "RPBE": 0.015}, "Ehrlich–Schwoebel barrier, by exchange": {"r²SCAN+rVV10": 0.16, "PBEsol": 0.139, "RPBE": 0.13}, "energy at the step's foot, from the terrace": {"r²SCAN+rVV10": -0.544, "PBEsol": -0.519, "RPBE": -0.408}, "adsorption energy at the step's foot": {"r²SCAN+rVV10": -3.344, "PBEsol": -3.434, "RPBE": -2.83}, "adsorption energy in the rearranged structure": {"r²SCAN+rVV10": -4.118}}, "agreement_between_methods": ["The barrier for hopping along the step's foot spans 0.061 eV among these 3 methods, or 26% of their mean size.", "The adsorption energy at the step's foot spans 0.604 eV among these 3 methods, or 19% of their mean size.", "Of descent by a hop and descent by exchange, descent by exchange is lower in r²SCAN+rVV10, PBEsol and RPBE.", "They agree on the sign of each energy that more than one of them gives."], "rates_per_second": {"about": "At 25, 100, 250 and 400 °C, for crossing one copy of that saddle from the site that its barrier counts from, by transition-state theory with no tunnelling or recrossing. Every method takes r²SCAN+rVV10's prefactors, which treat the adatom alone, on a held slab, as a quantum harmonic oscillator. The prefactors haven't been checked against measurements, and an error of 0.1 eV in a barrier changes a rate 49-fold at 25 °C and 5.6-fold at 400 °C.", "hopping on the terrace": {"prefactor": "3.5e12, 3.5e12, 3.5e12, 3.6e12 (assumed to be that for hopping along the step's foot, so these rates may be tenfold off or more)", "note": "The barrier is under 3 kT from 25 °C in r²SCAN+rVV10, PBEsol and RPBE. The motion is then no longer by separate hops, and the rate is only a scale.", "r²SCAN+rVV10": "4.9e11, 7.2e11, 1.1e12, 1.5e12", "PBEsol": "4.3e11, 6.6e11, 1.1e12, 1.4e12", "RPBE": "4.0e11, 6.2e11, 1.0e12, 1.4e12", "fastest_over_slowest": "1.2, 1.2, 1.1, 1.1"}, "hopping along the step's foot": {"prefactor": "3.5e12, 3.5e12, 3.5e12, 3.6e12 (from vibrations of 4.6, 5.9 and 6.5 THz at the site, and 5.9 and 8.4 THz across the saddle)", "r²SCAN+rVV10": "1.2e8, 9.3e8, 9.9e9, 3.7e10", "PBEsol": "3.1e8, 2.0e9, 1.7e10, 5.7e10", "RPBE": "1.3e9, 6.2e9, 3.8e10, 1.1e11", "fastest_over_slowest": "11, 6.7, 3.9, 2.9"}, "descending by a hop": {"prefactor": "3.1e12, 3.1e12, 3.1e12, 3.1e12 (from vibrations of 2.9, 4.3 and 6.0 THz at the site, and 4.2 and 5.8 THz across the saddle)", "r²SCAN+rVV10": "7.2e4, 2.4e6, 1.4e8, 1.3e9", "PBEsol": "2.3e4, 9.9e5, 7.2e7, 7.8e8", "RPBE": "7.1e5, 1.5e7, 5.1e8, 3.5e9", "fastest_over_slowest": "31, 15, 7, 4.6"}, "descending by exchange": {"prefactor": "3.5e12, 3.5e12, 3.5e12, 3.6e12 (assumed to be that for hopping along the step's foot, so these rates may be tenfold off or more)", "note": "The barrier is under 3 kT from 25 °C in r²SCAN+rVV10, PBEsol and RPBE. The motion is then no longer by separate hops, and the rate is only a scale.", "r²SCAN+rVV10": "1.5e12, 1.8e12, 2.2e12, 2.4e12", "PBEsol": "7.7e11, 1.1e12, 1.5e12, 1.8e12", "RPBE": "2.0e12, 2.2e12, 2.5e12, 2.7e12", "fastest_over_slowest": "2.5, 2.1, 1.7, 1.5"}}, "sites_and_saddles_in_r²SCAN+rVV10": {"terrace site": {"nearest_neighbours_A": "1 Al at 2.59, 1 Al at 2.60, 1 Al at 2.87, 1 Al at 2.96", "distance_beyond_the_edge's_row_A": -3.52, "height_over_the_edge's_row_A": 1.96, "most_displaced_atom_of_the_slab": "Al, by 0.32 Å", "adatom's_Hirshfeld_moment_muB": 0.0, "change_in_the_work_function_eV": 0.07, "atoms_around_the_adatom_A": "Al 0.00 0.00 0.00; Al 0.75 1.03 -2.25; Al -0.86 -1.74 -1.73; Al 1.93 -1.41 -1.59; Al -2.05 0.83 -1.97; Al 0.60 -4.02 -1.24; Al 3.56 0.89 -2.15; Al -0.74 3.28 -2.64"}, "saddle on the terrace": {"energy_over_the_terrace_site_eV": 0.051, "nearest_neighbours_A": "1 Al at 2.62, 1 Al at 2.64, 1 Al at 2.71", "distance_beyond_the_edge's_row_A": -3.82, "height_over_the_edge's_row_A": 2.06, "most_displaced_atom_of_the_slab": "Sb, by 0.24 Å", "adatom's_Hirshfeld_moment_muB": 0.0, "change_in_the_work_function_eV": 0.06, "adatom's_rough_share_of_the_motion_along_the_path": 0.72, "atoms_around_the_adatom_A": "Al 0.00 0.00 0.00; Al -0.15 -1.95 -1.74; Al 1.33 0.64 -2.19; Al -1.54 0.59 -2.15; Al 2.67 -1.77 -1.69; Al -2.93 -1.81 -1.74; Al -0.13 2.95 -2.66"}, "site at the brink": {"energy_over_the_terrace_site_eV": 0.189, "nearest_neighbours_A": "1 Al at 2.66, 1 Al at 2.69, 1 Al at 2.83, 1 Sb at 3.09", "distance_beyond_the_edge's_row_A": -1.28, "height_over_the_edge's_row_A": 2.07, "most_displaced_atom_of_the_slab": "Al, by 0.28 Å", "adatom's_Hirshfeld_moment_muB": 0.0, "change_in_the_work_function_eV": 0.06, "atoms_around_the_adatom_A": "Al 0.00 0.00 0.00; Al -0.47 -1.88 -1.82; Al 1.14 0.82 -2.30; Al -1.65 0.68 -2.20; Sb 2.38 -1.52 -1.25; Sb -3.33 -1.72 -1.34; Al -0.31 3.11 -2.69"}, "saddle of the descent by a hop": {"energy_over_the_terrace_site_eV": 0.641, "nearest_neighbours_A": "1 Al at 2.68, 1 Sb at 2.80", "distance_beyond_the_edge's_row_A": 0.8, "height_over_the_edge's_row_A": 2.3, "most_displaced_atom_of_the_slab": "Sb, by 0.21 Å", "adatom's_Hirshfeld_moment_muB": 0.0, "change_in_the_work_function_eV": -0.02, "adatom's_rough_share_of_the_motion_along_the_path": 0.95, "atoms_around_the_adatom_A": "Al 0.00 0.00 0.00; Al 1.02 0.34 -2.45; Sb -2.01 0.17 -1.94; Al -0.44 2.66 -2.86; Sb 3.87 0.35 -1.94; Al 2.35 2.72 -2.90; Al 0.95 -1.83 -4.18"}, "saddle of the descent by exchange": {"energy_over_the_terrace_site_eV": 0.211, "nearest_neighbours_A": "1 Al at 2.62, 1 Al at 2.66, 1 Al at 2.84, 1 Sb at 2.93", "distance_beyond_the_edge's_row_A": -1.02, "height_over_the_edge's_row_A": 1.87, "most_displaced_atom_of_the_slab": "Al, by 0.74 Å", "adatom's_Hirshfeld_moment_muB": 0.0, "change_in_the_work_function_eV": 0.04, "adatom's_rough_share_of_the_motion_along_the_path": 0.17, "atoms_around_the_adatom_A": "Al 0.00 0.00 0.00; Al -0.94 -1.80 -1.66; Al 1.12 1.14 -2.13; Al -1.67 0.93 -2.09; Sb 2.24 -1.41 -1.26; Sb -3.60 -1.17 -0.88"}, "site at the step's foot": {"energy_over_the_terrace_site_eV": -0.544, "nearest_neighbours_A": "1 Al at 2.71, 2 Al at 2.72, 1 Al at 2.78, 1 Sb at 2.83", "distance_beyond_the_edge's_row_A": 2.46, "height_over_the_edge's_row_A": -0.02, "most_displaced_atom_of_the_slab": "Sb, by 0.24 Å", "adatom's_Hirshfeld_moment_muB": 0.0, "change_in_the_work_function_eV": 0.03, "atoms_around_the_adatom_A": "Al 0.00 0.00 0.00; Al -1.29 0.28 -2.36; Al 0.18 -2.13 -1.69; Al -1.26 2.36 -0.49; Al 1.60 0.32 -2.25; Sb 1.64 2.30 0.16; Al -2.66 -2.12 -1.81; Al 0.17 2.68 -2.88; Al 2.99 -2.13 -1.84"}, "saddle along the step's foot": {"energy_over_the_terrace_site_eV": -0.28, "nearest_neighbours_A": "1 Al at 2.57, 1 Sb at 2.67, 1 Al at 2.68", "distance_beyond_the_edge's_row_A": 3.08, "height_over_the_edge's_row_A": -0.15, "most_displaced_atom_of_the_slab": "Sb, by 0.64 Å", "adatom's_Hirshfeld_moment_muB": 0.0, "change_in_the_work_function_eV": 0.04, "adatom's_rough_share_of_the_motion_along_the_path": 0.86, "atoms_around_the_adatom_A": "Al 0.00 0.00 0.00; Al 0.74 -1.62 -1.86; Sb -0.78 2.53 0.35; Al -0.81 1.02 -2.34; Al -2.09 -1.45 -1.74; Al 2.04 0.84 -2.17; Al 1.91 3.00 -0.43; Al -0.74 -3.89 -1.37"}, "rearranged structure": {"energy_over_the_terrace_site_eV": -1.318, "nearest_neighbours_A": "1 Al at 2.69, 1 Al at 2.75, 1 Al at 2.76, 1 Al at 2.77, 1 Sb at 2.77, 1 Al at 2.84, 1 Al at 2.85, 1 Al at 2.86", "distance_beyond_the_edge's_row_A": -0.06, "height_over_the_edge's_row_A": 0.03, "most_displaced_atom_of_the_slab": "Sb, by 2.60 Å, with its neighbours 1 Al at 2.75, 1 Al at 2.77, 2 Al at 2.91, 1 Al at 3.13 Å", "adatom's_Hirshfeld_moment_muB": 0.0, "change_in_the_work_function_eV": 0.02, "atoms_around_the_adatom_A": "Al 0.00 0.00 0.00; Al -2.69 -0.05 0.01; Al -1.37 2.34 -0.48; Al 1.45 2.31 -0.47; Al -1.34 0.20 -2.41; Sb 1.47 -2.23 0.71; Al 1.46 0.20 -2.43; Al 2.85 0.03 -0.02; Al 0.04 -2.20 -1.82; Al 0.06 2.61 -2.90; Al -2.76 -2.21 -1.76; Al 2.91 -2.21 -1.82"}}, "clean_surface": {"work_function_eV": {"r²SCAN+rVV10": 4.22, "PBEsol": 4.16, "RPBE": 4.04}}, "free_atom": {"moment_muB": {"r²SCAN+rVV10": 1.0, "PBEsol": 1.0, "RPBE": 1.0}}, "notes_on_the_results": {"doubts": ["The search met a structure in which the atom has gone beneath the surface, or displaced or reacted with its atoms, and which is 0.77 eV lower in r²SCAN+rVV10. So any barriers are those of a metastable adatom, and the barrier to that structure, which wasn't calculated, may be lower."]}, "run_times": ["r²SCAN+rVV10 relaxation of a bulk metal in the DFT code (1 atoms): 7 s on 8 vCPUs (AMD EPYC).", "r²SCAN+rVV10 relaxation of a clean slab (80 atoms): 145 s on 16 vCPUs (AMD EPYC).", "search for sites and paths on the learned potential PET-MAD-S v1.6.0 (81 atoms): 811 s on 8 vCPUs (AMD EPYC).", "r²SCAN+rVV10 single points that steer the search in the DFT code, 10 runs (81 atoms): 8 to 15 s each on one H100.", "search for sites and paths on the learned potential PET-OMAD-S v1.0.0, corrected to the DFT points so far, 5 runs (81 atoms): 334 to 607 s each on 8 vCPUs (AMD EPYC, Intel Xeon).", "r²SCAN+rVV10 points that settle a minimum, and its search for lower states, in the DFT code, 5 runs (81 atoms): 21 to 30 s each on one H100.", "r²SCAN+rVV10 points that settle a saddle, and its search for lower states, in the DFT code, 8 runs (81 atoms): 24 to 58 s each on one H100.", "r²SCAN+rVV10 single point of a clean slab, with the search for lower states, in the DFT code (80 atoms): 16 s on one H100.", "r²SCAN+rVV10 states of a free atom in the DFT code (1 atoms): 222 s on 8 vCPUs (AMD EPYC).", "r²SCAN+rVV10 single points for the adatom's vibrations in the DFT code, 6 runs (81 atoms): 15 to 22 s each on one H100.", "PBEsol relaxation of a bulk metal in the DFT code (1 atoms): 5 s on 8 vCPUs (AMD EPYC).", "PBEsol relaxation of a clean slab, 2 runs (80 atoms): 9 to 17 s each on one H100.", "PBEsol single point of a clean slab, with the search for lower states, in the DFT code (80 atoms): 16 s on one H100.", "PBEsol states of a free atom in the DFT code (1 atoms): 65 s on 8 vCPUs (AMD EPYC).", "PBEsol points that settle a minimum, and its search for lower states, in the DFT code, 3 runs (81 atoms): 19 to 30 s each on one H100.", "PBEsol points that settle a saddle, and its search for lower states, in the DFT code, 7 runs (81 atoms): 24 to 60 s each on one H100.", "RPBE relaxation of a bulk metal in the DFT code (1 atoms): 6 s on 8 vCPUs (AMD EPYC).", "RPBE relaxation of a clean slab, 2 runs (80 atoms): 9 to 15 s each on one H100.", "RPBE single point of a clean slab, with the search for lower states, in the DFT code (80 atoms): 20 s on one H100.", "RPBE states of a free atom in the DFT code (1 atoms): 41 s on 8 vCPUs (AMD EPYC).", "RPBE points that settle a minimum, and its search for lower states, in the DFT code, 3 runs (81 atoms): 19 to 23 s each on one H100.", "RPBE points that settle a saddle, and its search for lower states, in the DFT code, 7 runs (81 atoms): 21 to 48 s each on one H100."]}